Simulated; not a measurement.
{"material": "amorphous SiO₂/largely crystalline HfO₂ with an oxide layer of 75% Zr and 25% Mg", "family": "dipole layers between amorphous silica and largely crystalline hafnia", "design": {"dopant": "Mg", "codopant": "Zr", "share": 75}, "added_cations_1e14_per_cm2": {"Mg": 1.81, "Zr": 5.44}, "method": "Learned potentials made this structure. NEP89 quenched the two films, and PET-MAD relaxed them, and then, with every mass set to 25 u, melted the middle of the stack at 5000 K, held it at 3200 K for 4.5 ps, cooled it to 1400 K in 9 ps and then to 100 K, and relaxed it. r²SCAN at 500 eV (PAW, Γ point, dipole correction) then relaxed it for up to 12 steps, towards 0.12 eV/Å. Atoms tagged 0 stayed where the potentials put them, and those tagged 2 moved as one body. The undoped stacks' and crystalline oxides' values were calculated beforehand in the DFT code, with the same PAW files. A threshold shift is the vacuum step of a blank, which is the same stack with a layer of HfO₂, less this stack's.", "check_against_measurements": "This method missed its check: for six elements, differences between mean shifts were 0.32 V off, where 0.25 was allowed and predicting no change gives 0.44. That supports a large change's direction, and not its size. The other quantities are unchecked. No measured shift was compared for Zr.", "limits": "There is no silicon channel, gate metal or fixed charge, and the layer was put at the interface by hand. The potentials have no explicit long-range electrostatics. PET-MAD's energies favour large dipoles more than r²SCAN's do, so it probably exaggerates differences between layers. The slab's free faces can set its gap. The melt's height is fixed by an assumed volume for each oxide, which the added thickness mostly repeats.", "note": "This is one small glass. Its step scatters from glass to glass by 0.6 to 1.2 V, depending on the layer, so only the mean of many is a prediction. A state's shares are as the DFT code divides it among the atoms, and another division would give other shares.", "zero_of_the_shifts": "The blank only adds HfO₂ to HfO₂, which should shift nothing, yet its vacuum step lies 0.26 ± 0.05 V from that of the stack with no layer, for an unknown cause. So the zero of these shifts is unsure by about that much, and those from the blank were mostly more negative than the measured ones. This layer's mean shift is negative from the blank and positive from the stack with no layer, so the calculation doesn't show which way it moves a threshold.", "threshold_shift_of_all_cells_V": {"mean": -0.092, "standard_error": 0.061, "cells": 128, "mean_from_the_stack_with_no_layer": 0.173}, "r2SCAN": {"vacuum_step_hafnia_less_silica_eV": -1.59, "slab_gap_eV": 3.745, "highest_filled_state_shares": {"Si": 0.0, "O": 0.95, "Hf": 0.04, "Zr": 0.0, "Mg": 0.0}, "lowest_empty_state_shares": {"Si": 0.03, "O": 0.34, "Hf": 0.02, "Zr": 0.61, "Mg": 0.0}, "threshold_shift_V": -0.811, "largest_force_left_eV_per_angstrom": 0.058, "dopants": {"Mg": {"effective_coordination_number": 3.83, "oxygen_bond_angstrom": 2.007, "share_of_its_oxygens_on_Si": 0.75, "share_of_its_oxygens_on_Hf": 0.12}, "Zr": {"effective_coordination_number": 4.87, "oxygen_bond_angstrom": 2.06, "share_of_its_oxygens_on_Si": 0.52, "share_of_its_oxygens_on_Hf": 0.39}}, "Si_O_Si_bridges": 40, "oxygens_on_one_Si": 16, "O_O_bonds": 0}, "structure_from_the_learned_potentials": {"cell_angstrom": [10.5, 10.5, 29.0], "elements": "Si O O O O O Si Si Si O O Si O O O O Si O Si O O Si Si O O O Si O O Si O O Si Si O Si O Si O O Si Si Si O O O O O Si O O O O O O O O O Si O O O Si O Si O Si O O O Si O Hf Hf Hf O O O O O O O O O O O O Hf Hf Hf O O Hf Hf Hf O Hf Hf O Hf Hf O O O O O Hf O O O Hf Hf O Hf O O O Hf O Hf O O O O O O O O Hf O O O O O O Hf Hf Hf O Hf O O O O O O Zr O Mg O O O O Zr O O O O Zr Zr O Mg O Zr O Zr", "tags": "1110001011101001010110000001010001111000110010010101001010110110100101012222112221122111111211222121212111221111211122122111122222122121222111221111111111111111111111", "positions_angstrom": [[0.596, 7.248, 12.244], [9.313, 4.952, 9.82], [4.117, 0.253, 9.636], [1.648, 9.165, 5.687], [3.771, 7.743, 5.309], [7.476, 1.032, 5.95], [1.079, 3.384, 13.172], [8.667, 5.42, 8.363], [4.188, 4.816, 16.167], [8.153, 9.61, 11.058], [4.172, 1.683, 13.95], [5.131, 8.196, 6.096], [1.992, 7.154, 13.018], [7.151, 5.95, 8.243], [3.136, 3.356, 7.252], [5.259, 4.174, 13.63], [9.757, 3.975, 6.341], [3.67, 4.823, 17.687], [4.71, 3.02, 7.224], [1.181, 1.856, 13.811], [1.509, 4.277, 9.475], [0.182, 9.459, 6.303], [2.316, 7.725, 6.006], [6.136, 0.165, 7.972], [9.752, 8.157, 5.966], [8.655, 4.036, 7.53], [6.038, 0.501, 6.413], [1.431, 9.274, 14.532], [9.465, 2.635, 5.536], [0.306, 4.758, 10.488], [4.958, 1.707, 6.286], [1.26, 6.576, 5.586], [10.224, 6.617, 6.151], [3.945, 9.451, 10.679], [2.858, 1.011, 16.15], [4.235, 0.698, 15.267], [4.35, 10.14, 18.062], [5.891, 5.716, 7.254], [1.317, 1.88, 8.554], [0.708, 3.971, 7.058], [5.448, 1.097, 9.207], [3.982, 3.306, 13.835], [0.189, 0.71, 8.713], [9.818, 6.382, 7.722], [6.904, 0.088, 13.14], [0.458, 9.828, 7.879], [9.933, 0.17, 5.587], [6.447, 1.065, 10.516], [9.016, 1.282, 6.304], [9.878, 6.909, 13.259], [6.062, 6.858, 6.08], [10.379, 0.4, 10.25], [9.345, 1.273, 7.924], [4.539, 5.926, 8.146], [3.636, 7.999, 9.904], [2.402, 7.455, 7.616], [0.199, 8.672, 11.546], [9.585, 5.311, 5.413], [9.706, 9.92, 11.346], [2.662, 3.747, 12.964], [4.741, 8.423, 7.667], [2.881, 9.81, 11.797], [8.96, 7.16, 14.568], [5.104, 2.772, 8.769], [6.714, 10.279, 11.517], [5.697, 9.625, 5.59], [1.774, 3.389, 8.123], [0.704, 6.202, 11.033], [5.662, 4.224, 6.655], [3.709, 5.985, 15.202], [3.788, 7.325, 8.422], [5.477, 9.273, 11.305], [4.375, 4.605, 23.251], [7.875, 9.858, 23.269], [6.124, 1.941, 22.154], [7.875, 0.826, 21.877], [2.524, 7.53, 19.998], [9.55, 10.066, 19.637], [6.126, 8.564, 23.638], [4.376, 3.352, 21.666], [7.878, 8.607, 21.684], [7.706, 2.176, 17.904], [5.717, 0.6, 15.978], [6.122, 5.753, 23.684], [6.121, 0.507, 23.69], [9.574, 10.478, 15.953], [6.13, 4.717, 19.201], [2.454, 6.448, 18.276], [4.397, 8.792, 19.602], [6.18, 6.414, 17.92], [2.351, 7.741, 16.428], [4.375, 0.825, 21.869], [9.643, 6.24, 18.41], [0.936, 3.694, 19.522], [4.374, 9.86, 23.266], [0.874, 0.826, 21.87], [0.874, 4.607, 23.256], [7.88, 3.538, 19.407], [4.377, 8.605, 21.682], [6.06, 0.87, 18.281], [7.873, 4.605, 23.254], [0.84, 5.154, 17.943], [2.624, 0.509, 23.687], [9.57, 4.778, 19.805], [6.194, 2.244, 20.004], [2.616, 4.835, 19.837], [2.626, 7.195, 22.163], [9.621, 3.313, 23.63], [9.716, 2.242, 19.65], [0.915, 10.391, 17.869], [4.334, 3.661, 19.532], [0.803, 9.049, 19.692], [9.628, 8.566, 23.64], [7.822, 8.84, 19.584], [7.947, 7.355, 18.173], [6.158, 7.743, 16.348], [7.875, 6.081, 21.871], [9.624, 1.944, 22.158], [2.595, 10.023, 19.87], [9.626, 7.196, 22.164], [2.626, 5.754, 23.684], [1.65, 2.617, 17.878], [6.108, 10.014, 19.84], [7.736, 10.151, 17.919], [2.64, 2.231, 20.058], [2.626, 3.314, 23.622], [0.87, 3.353, 21.672], [9.626, 0.509, 23.691], [2.625, 1.942, 22.152], [7.874, 3.354, 21.669], [6.149, 7.479, 19.978], [9.624, 5.754, 23.684], [0.876, 6.078, 21.87], [0.653, 7.733, 18.171], [0.875, 8.604, 21.682], [9.364, 0.881, 17.978], [0.874, 9.86, 23.265], [6.125, 7.196, 22.162], [6.123, 3.312, 23.623], [2.781, 0.927, 18.402], [5.795, 4.993, 16.31], [8.406, 4.775, 17.475], [4.376, 6.078, 21.866], [2.625, 8.566, 23.636], [8.225, 2.457, 14.584], [5.221, 7.565, 13.821], [1.425, 2.576, 15.903], [8.131, 8.572, 14.378], [1.587, 0.011, 13.014], [10.036, 2.534, 16.576], [9.611, 7.514, 20.092], [0.276, 3.724, 11.804], [0.405, 4.061, 14.571], [0.645, 8.893, 16.273], [4.365, 7.26, 18.24], [4.109, 9.674, 14.712], [4.44, 2.218, 18.142], [8.057, 5.781, 14.7], [6.119, 8.94, 14.881], [8.902, 3.975, 15.613], [9.865, 7.29, 15.926], [5.972, 5.798, 14.404], [3.417, 3.526, 15.46], [3.134, 7.798, 14.48], [9.868, 0.238, 12.762], [8.611, 0.54, 14.271]]}, "structure_after_r2SCAN": {"cell_angstrom": [10.5, 10.5, 29.0], "elements": "Si O O O O O Si Si Si O O Si O O O O Si O Si O O Si Si O O O Si O O Si O O Si Si O Si O Si O O Si Si Si O O O O O Si O O O O O O O O O Si O O O Si O Si O Si O O O Si O Hf Hf Hf O O O O O O O O O O O O Hf Hf Hf O O Hf Hf Hf O Hf Hf O Hf Hf O O O O O Hf O O O Hf Hf O Hf O O O Hf O Hf O O O O O O O O Hf O O O O O O Hf Hf Hf O Hf O O O O O O Zr O Mg O O O O Zr O O O O Zr Zr O Mg O Zr O Zr", "tags": "1110001011101001010110000001010001111000110010010101001010110110100101012222112221122111111211222121212111221111211122122111122222122121222111221111111111111111111111", "positions_angstrom": [[0.677, 7.33, 12.074], [9.294, 4.969, 9.808], [4.122, 0.279, 9.622], [1.648, 9.165, 5.687], [3.771, 7.743, 5.309], [7.476, 1.032, 5.95], [1.152, 3.523, 12.996], [8.667, 5.42, 8.363], [4.306, 5.034, 15.881], [8.215, 9.646, 10.957], [4.274, 1.86, 13.67], [5.131, 8.196, 6.096], [2.071, 7.195, 12.825], [7.151, 5.95, 8.243], [3.136, 3.356, 7.252], [5.344, 4.348, 13.272], [9.757, 3.975, 6.341], [3.787, 5.061, 17.399], [4.71, 3.02, 7.224], [1.256, 2.004, 13.624], [1.537, 4.313, 9.437], [0.182, 9.459, 6.303], [2.316, 7.725, 6.006], [6.136, 0.165, 7.972], [9.752, 8.157, 5.966], [8.655, 4.036, 7.53], [6.038, 0.501, 6.413], [1.508, 9.404, 14.287], [9.465, 2.635, 5.536], [0.313, 4.821, 10.397], [4.958, 1.707, 6.286], [1.26, 6.576, 5.586], [10.224, 6.617, 6.151], [4.017, 9.453, 10.637], [2.981, 1.248, 15.893], [4.351, 0.91, 15.012], [4.466, 10.396, 17.778], [5.891, 5.716, 7.254], [1.317, 1.88, 8.554], [0.708, 3.971, 7.058], [5.454, 1.12, 9.182], [4.077, 3.484, 13.547], [0.189, 0.71, 8.713], [9.818, 6.382, 7.722], [6.96, 0.183, 12.995], [0.458, 9.828, 7.879], [9.933, 0.17, 5.587], [6.487, 1.126, 10.452], [9.016, 1.282, 6.304], [9.958, 7.04, 13.091], [6.062, 6.858, 6.08], [10.418, 0.499, 10.257], [9.345, 1.273, 7.924], [4.539, 5.926, 8.146], [3.654, 8.005, 9.899], [2.402, 7.455, 7.616], [0.289, 8.749, 11.371], [9.585, 5.311, 5.413], [9.752, 9.961, 11.293], [2.719, 3.883, 12.711], [4.741, 8.423, 7.667], [3.016, 9.788, 11.821], [9.056, 7.321, 14.399], [5.104, 2.772, 8.769], [6.781, 10.322, 11.398], [5.697, 9.625, 5.59], [1.774, 3.389, 8.123], [0.726, 6.282, 10.867], [5.662, 4.224, 6.655], [3.792, 6.189, 14.926], [3.788, 7.325, 8.422], [5.578, 9.286, 11.165], [4.496, 4.924, 22.961], [7.996, 10.176, 22.98], [6.246, 2.259, 21.865], [7.996, 1.144, 21.587], [2.637, 7.822, 19.706], [9.676, 10.349, 19.372], [6.247, 8.882, 23.349], [4.497, 3.671, 21.376], [7.999, 8.925, 21.394], [7.828, 2.452, 17.603], [5.84, 0.848, 15.709], [6.244, 6.071, 23.394], [6.242, 0.825, 23.401], [9.712, 10.676, 15.744], [6.239, 4.985, 18.928], [2.583, 6.711, 17.987], [4.52, 9.064, 19.315], [6.296, 6.659, 17.641], [2.484, 7.966, 16.168], [4.496, 1.143, 21.579], [9.762, 6.52, 18.12], [1.049, 3.992, 19.244], [4.495, 10.178, 22.976], [0.995, 1.145, 21.58], [0.996, 4.925, 22.967], [7.999, 3.821, 19.119], [4.498, 8.923, 21.393], [6.18, 1.142, 17.994], [7.994, 4.923, 22.965], [0.955, 5.414, 17.657], [2.746, 0.828, 23.397], [9.691, 5.069, 19.531], [6.323, 2.526, 19.712], [2.732, 5.123, 19.551], [2.747, 7.514, 21.874], [9.742, 3.632, 23.34], [9.828, 2.529, 19.375], [1.056, 10.652, 17.609], [4.447, 3.937, 19.24], [0.939, 9.333, 19.41], [9.749, 8.884, 23.35], [7.941, 9.118, 19.296], [8.053, 7.61, 17.906], [6.224, 7.977, 16.115], [7.996, 6.399, 21.581], [9.745, 2.262, 21.869], [2.73, 10.312, 19.618], [9.747, 7.515, 21.875], [2.748, 6.072, 23.394], [1.768, 2.877, 17.63], [6.224, 10.296, 19.55], [7.862, 10.424, 17.646], [2.776, 2.523, 19.779], [2.747, 3.632, 23.332], [0.991, 3.672, 21.383], [9.747, 0.827, 23.401], [2.746, 2.261, 21.863], [7.995, 3.672, 21.38], [6.274, 7.772, 19.701], [9.746, 6.072, 23.395], [0.997, 6.396, 21.58], [0.783, 7.994, 17.906], [0.996, 8.922, 21.393], [9.492, 1.145, 17.734], [0.996, 10.178, 22.976], [6.246, 7.514, 21.873], [6.244, 3.63, 23.334], [2.913, 1.192, 18.144], [5.913, 5.204, 16.006], [8.5, 5.02, 17.242], [4.497, 6.397, 21.576], [2.746, 8.884, 23.347], [8.298, 2.623, 14.395], [5.326, 7.739, 13.557], [1.551, 2.811, 15.68], [8.237, 8.73, 14.205], [1.654, 0.184, 12.841], [10.157, 2.755, 16.352], [9.735, 7.807, 19.799], [0.257, 3.798, 11.69], [0.518, 4.242, 14.376], [0.762, 9.104, 16.046], [4.488, 7.49, 18.002], [4.206, 9.872, 14.508], [4.563, 2.481, 17.859], [8.15, 5.951, 14.501], [6.194, 9.114, 14.606], [8.962, 4.141, 15.419], [9.97, 7.462, 15.749], [6.081, 5.944, 14.06], [3.563, 3.724, 15.18], [3.224, 7.998, 14.193], [9.93, 0.277, 12.696], [8.652, 0.703, 14.145]]}, "run_times": ["melt and quench of 2 cells with the learned potential PET-MAD, 64 runs (166 atoms): 2,265 to 5,915 s each on 4 vCPUs (AMD EPYC, Intel Xeon).", "r²SCAN relaxation, 128 runs (166 atoms): 116 to 1,186 s each on 16 vCPUs (AMD EPYC, Intel Xeon).", "HSE06 single point, 4 runs (166 atoms): 663 to 795 s each on 16 vCPUs (AMD EPYC, Intel Xeon)."]}